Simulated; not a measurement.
{"step": "SiI3OCH3* → SiI2OCH3* + I*", "face": "HfSi(210)", "about": "Part of a network of reactions for the thermal atomic layer deposition of HfSi on itself. The slab was cut from the crystal at rev-vdW-DF2's lattice (a = 6.878, b = 3.778, c = 5.234 Å), and is 6.0 Å thick, with its lowest 42% of atoms held and Si outermost. In rev-vdW-DF2 it had the lowest surface energy of 39 endings of 9 low-index faces that aren't polar, each in its smallest cell, at chemical potentials midway between those of the film's equilibria with its two neighbouring solids. In rev-vdW-DF2's tests of this slab with Cl, CO and an adatom, a finer k-mesh than the energies' moved an energy of adsorption by up to 0.004 eV (0.2%), a wider cell (where the site was the same) by 0.009 eV (0.5%), and more held layers by 0.07 eV (4.1%), where the percentages are of those energies' mean size.", "method": "Plane-wave PAW DFT in our DFT code. rev-vdW-DF2 made the structures and vibrations, from starts that learned potentials proposed, and r²SCAN+rVV10, optB88-vdW and RPBE are single points on those structures. optB88-vdW is close kin to rev-vdW-DF2, so their agreement shows little, and RPBE has no dispersion, so it binds large fragments too weakly. A star marks what is adsorbed. Each fragment is alone in its cell on a clean face, where a film that grows is crowded and rough. Energies are electronic, with no zero-point energy unless they say so. The slab is Hf24Si24, with its lowest 20 atoms held, in a cell of 1.07 nm² by 25 Å, with a dipole correction. Its k-mesh is 2×2 shifted for structures and 3×3 for energies, which are extrapolated from a Gaussian smearing of 0.2 eV. Each energy had a search for lower electronic states. rev-vdW-DF2's also tested for a magnet, and the other methods have spin only where it found one. Wavenumbers are with the slab held still, so by the reduced mass the stretch of a bond to one of its atoms is too low, by up to about half where that atom is much the lighter. Reactants and products are each at their lowest found, and apart, from runs that aren't among those timed here. For a metal complex that any cycle doses, a whole silane, H2, O2, O3 and N2O, that is only among the forms in which it lands from the gas. Free molecules and solids were relaxed in rev-vdW-DF2 too, in cells and meshes of their own, and each method has one cutoff for them and the slab. Atoms count as bonded within 1.22 times the sum of their covalent radii plus 0.1 Å, and hollows of different stacking aren't told apart.", "search": "The learned potential PET-MAD began 18 scans and 40 guesses with the bonds half made, and refined the lowest, which it also tried at 24 other places. Another learned potential climbed from 32 copies of the lowest tops. DFT tried 3 of the lowest paths, and a lower one may exist. Moves between sites and conformers are taken to be faster than the step. One calculator jumped between all these structures, which is the likely cause of any warning on its trajectory's energy.", "known_errors": ["Against 15 barriers of small molecules on Ru, Rh, Ir and NiAl, derived from measurements (three are those of functionals that match molecular beams, one of them RPBE), the mean absolute error was 0.41 eV (46% of the mean size) in rev-vdW-DF2, 0.50 (55%) in r²SCAN+rVV10, 0.35 (39%) in optB88-vdW and 0.16 (18%) in RPBE. On average rev-vdW-DF2 put the 7 from the gas 0.56 eV (77%) too low, the 5 splittings on the surface 0.29 eV (31%) too low and the 3 recombinations 0.28 eV (22%) too high. In rev-vdW-DF2, 29 differences between them of over 0.2 eV (0.87 on average) were 58% off, and 86% had the right sign. So rev-vdW-DF2 missed our pass mark (0.2 eV and 25%, with differences under 50% off and 85% right in sign). RPBE met it. Trends between faces are barely tested. No measured case had a halogen, a precursor or a large ligand, or was on Mo or a silicide.", "A random 162 steps were searched again on PET-MAD alone, about three times as hard and from another seed. In rev-vdW-DF2 its top was over 0.1 eV lower (about 14% of a typical barrier) in 24, and that much higher in 11. Only 10 of the lower ones were converged saddles that lead to the products, and those were at most 0.5 eV lower.", "As a test of the program alone, VASP made r²SCAN+rVV10 single points on the same structures for 1099 steps of smaller fragments without spin. Its barriers differed from our DFT code's by a mean 0.004 eV (0.6% of their mean size), and by at most 0.03."], "outcome": "The top is a saddle that was converged on DFT's forces, with a negative curvature along its mode. DFT relaxations from its two sides gave the structures before and after it. Those could stop at 0.05 eV/Å, so either may be a shelf and no true minimum.", "top_above_the_reactants_eV": {"rev-vdW-DF2": 0.09, "r²SCAN+rVV10": 0.08, "optB88-vdW": 0.08, "RPBE": 0.07, "range": "0.02 eV, of values near zero (0.01 eV without RPBE)"}, "top_above_the_free_molecule_eV": {"rev-vdW-DF2": -2.59, "r²SCAN+rVV10": -2.49, "optB88-vdW": -2.75, "RPBE": -1.15, "range": "1.60 eV, 71% of their mean size (0.26 eV without RPBE)", "signs": "agree"}, "reaction_energy_eV": {"rev-vdW-DF2": -0.92, "r²SCAN+rVV10": -1.05, "optB88-vdW": -0.89, "RPBE": -0.83, "range": "0.22 eV, 24% of their mean size (0.16 eV without RPBE)", "signs": "agree"}, "rates": {"about": "By transition-state theory, at kT/h over the highest in free energy of the top and the two sides, with no tunnelling, diffusion or count of equivalent paths. Where two fragments meet, a constant is per site, and is to be multiplied by both coverages. The adsorbate's atoms vibrate harmonically on a rigid slab, with imaginary modes and those under 50 cm⁻¹ raised to that, which understates the entropy of what is loosely bound.", "°C": [200, 300, 400], "forward": {"rev-vdW-DF2_zero_point_change_to_the_top_eV": -0.01, "rev-vdW-DF2_prefactor_over_the_top_at_300_°C_per_s": "3.5e+12", "log10_rate_constant_per_s": {"rev-vdW-DF2": [11.7, 11.8, 11.9], "r²SCAN+rVV10": [11.8, 11.9, 12.0], "optB88-vdW": [11.7, 11.9, 12.0], "RPBE": [11.8, 12.0, 12.0], "range": [0.1, 0.2, 0.1], "range_without_RPBE": [0.1, 0.1, 0.1]}}, "backward": {"rev-vdW-DF2_zero_point_change_to_the_top_eV": -0.03, "rev-vdW-DF2_prefactor_over_the_top_at_300_°C_per_s": "3.6e+13", "log10_rate_constant_per_s": {"rev-vdW-DF2": [3.0, 4.9, 6.2], "r²SCAN+rVV10": [1.8, 3.9, 5.4], "optB88-vdW": [3.4, 5.2, 6.5], "RPBE": [4.2, 5.9, 7.0], "range": [2.4, 2.0, 1.6], "range_without_RPBE": [1.6, 1.3, 1.1]}}, "from_the_gas": {"about": "Of an ideal gas that is trapped at every collision, and then either leaves or takes this step, on 15 sites a nm².", "collisions_per_site_and_s_at_10_Pa": [3900.0, 3500.0, 3200.0], "log10_chance_per_collision": {"rev-vdW-DF2": [0.0, 0.0, 0.0], "r²SCAN+rVV10": [0.0, 0.0, 0.0], "optB88-vdW": [0.0, 0.0, 0.0], "RPBE": [0.0, 0.0, 0.0], "range": [0.0, 0.0, 0.0], "range_without_RPBE": [0.0, 0.0, 0.0]}}}, "in_rev-vdW-DF2": {"apart": {"SiI3OCH3*": "Si to 1 Si; I to 1 Hf (×3)", "SiI2OCH3*": "O to 1 Hf; Si to 2 Hf; I to 1 Hf", "I*": "I to 1 Hf"}, "along_the_path": {"before": {"eV_against_the_top_on_the_structures_mesh": -0.08, "parting_Si6–I9_Å": 2.95, "bonded": "Si to 1 Si; I to 1 Hf (×3)"}, "top": {"eV_against_the_top_on_the_structures_mesh": 0.0, "parting_Si6–I9_Å": 3.7, "bonded": "Si to 1 Si; I to 1 Hf (×3)"}, "after": {"eV_against_the_top_on_the_structures_mesh": -0.27, "parting_Si6–I9_Å": 4.96, "bonded": "Si to 1 Si; I to 1 Hf (×3)"}}, "at_the_top": {"bonds_to_the_slab_Å": {"Si6–Si(s)": [2.64], "I7–Hf(s)": [2.93], "I8–Hf(s)": [2.9], "I9–Hf(s)": [2.81]}, "own_bonds_Å": {"C1–H2": 1.1, "C1–H3": 1.1, "C1–H4": 1.1, "C1–O5": 1.43, "O5–Si6": 1.64, "Si6–I7": 2.74, "Si6–I8": 2.84}, "bader_charge_e": -0.95, "bader_charges_e": {"C1": 0.49, "H2": 0.03, "H3": 0.04, "H4": 0.02, "O5": -1.35, "Si6": 1.25, "I7": -0.43, "I8": -0.45, "I9": -0.52}, "work_function_eV": {"clean": 4.4, "with_it": 4.42}, "d_band_centre_of_the_bonded_atoms_when_clean_eV": 1.36, "largest_move_of_a_slab_atom_Å": 0.21, "wavenumbers_cm-1": "57i 49i 23 24 29 35 45 59 85 87 94 101 120 137 152 203 283 706 1052 1130 1152 1426 1434 1449 2938 3010 3029", "structure_Å": "C1 0.00 0.00 4.90; H2 -0.94 0.10 5.47; H3 0.84 -0.14 5.59; H4 -0.07 -0.88 4.23; O5 0.24 1.20 4.16; Si6 -0.17 1.60 2.62; I7 0.85 4.15 2.61; I8 -2.88 0.77 2.58; I9 3.02 -0.28 2.51; Si(s) -0.46 1.72 0.00; Hf(s) 1.13 4.01 -0.31; Hf(s) -2.84 0.48 -0.31; Hf(s) 3.48 -0.66 -0.23"}}, "notes": ["SiI3OCH3* is taken as it lands from the gas, with no full bond from its Si to the slab. A form with one may be much lower, and may be the one in which it lands on another face."], "doubts": ["Some of these results are doubtful; see the notes after them."], "notes_on_the_results": {"doubts": ["On PET-MAD the molecule broke as it landed in 84 of 112 tries, so it probably also has a faster way to split than this one."]}, "run_times": ["a search for a fragment's poses with the learned potential PET-MAD (57 atoms): 1,037 s on 16 vCPUs (Intel Xeon).", "a search for a step's saddles with the learned potential PET-MAD (57 atoms): 905 s on 16 vCPUs (Intel Xeon).", "rev-vdW-DF2 search for a saddle and its ends in our DFT code, with the learned potential PET-MAD choosing the steps, 2 runs (57 atoms): 427 to 870 s each on 16 vCPUs (AMD EPYC).", "rev-vdW-DF2 relaxation of a slab in our DFT code (48 atoms): 69 s on 16 vCPUs (Intel Xeon).", "rev-vdW-DF2 single point on a slab in our DFT code, with a search for lower electronic states, 3 runs (48 to 57 atoms): 46 to 467 s each on 16 vCPUs (AMD EPYC, Intel Xeon).", "r²SCAN+rVV10 single point on a slab in our DFT code, with a search for lower electronic states, 2 runs (48 to 57 atoms): 94 to 122 s each on 16 vCPUs (AMD EPYC).", "optB88-vdW single point on a slab in our DFT code, with a search for lower electronic states, 2 runs (48 to 57 atoms): 55 to 109 s each on 16 vCPUs (Intel Xeon).", "RPBE single point on a slab in our DFT code, with a search for lower electronic states, 2 runs (48 to 57 atoms): 33 to 81 s each on 16 vCPUs (AMD EPYC, Intel Xeon).", "searches for saddles and their ends with a learned potential, and not DFT (57 atoms): 16 s on one shared H100.", "rev-vdW-DF2 force constants of an adsorbate by finite differences in our DFT code, 2 runs (57 atoms): 422 to 584 s each on 16 vCPUs (AMD EPYC)."]}